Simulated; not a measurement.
{"formula": "Ga2SiS", "space_group": "I-42d", "property": "point defect", "of": {"defect": "Mn on Ga's site"}, "method": {"name": "r²SCAN supercell at one k-point, searched from several starting structures in PBEsol, corrected for its size, and set against HSE06's band edges", "program": "VASP 6.6.1, with our DFT code for the band edges and the permittivity, and pydefect 0.10.1 for the correction", "known_error": "Twenty-nine levels of Ti to Cu, nearly all in tetrahedral semiconductors, were 0.2 eV from measured ones on average, but both in gaps of over 3.5 eV were 0.8 too high; formation energies were 0.5 eV off for Schottky and Frenkel pairs, nearly all in halides, and a like calculation of neutral oxygen vacancies was 0.8 eV off."}, "notes": ["Charges from +4 to −4 were calculated, in a supercell of 48 atoms whose images lie 10.4 Å apart. There, at one mean-value k-point, away from Γ, VASP relaxed 50 defect structures with PBEsol, and then, with r²SCAN, the best at each charge that the defect held. A relaxation stops, often at its first step in the second functional, once it is predicted to gain under 4 meV more in the first or 8 meV in the second, and that gain is counted. One that runs out of steps may have up to 50 meV left. The size correction (after Kumagai and Oba) uses a static permittivity of 13.5 to 14.8 by axis.", "Where Mn has a partly filled d or f shell, its levels are less sure, since r²SCAN misplaces such a shell.", "Only the nearest neighbours are listed, so longer bonds may be left out.", "The remaining notes are on the crystal's structure and ground state.", "The gap in r²SCAN is typically 20 to 30% too narrow, by our tests."], "caution": "Some of these results are doubtful; see the notes after them.", "values": {"host_band_gap_eV": 2.12, "stable_charges": [0, -1], "further_charges_may_be_stable": true, "transition_levels": [{"charges": "0/-1", "above_valence_band_eV": 1.07, "below_conduction_band_eV": 1.04}], "formation_energy_with_fermi_level_at_valence_band_top_eV": {"0": 1.28, "-1": 2.35, "-2": 4.78}, "formation_energy_with_fermi_level_in_mid_gap_eV": 1.28, "growth_for_these_energies": {"favours_the_defect": "most", "chemical_potentials_from_elements_at_0_K_eV": {"Mn": -0.71, "Ga": 0.0}, "in_equilibrium_with": ["the phases into which the crystal would decompose, in its place", "elemental Ga", "elemental Si", "solid Mn₄Si₇ from our own calculations"]}, "unpaired_electrons": {"0": 4, "-1": 5}, "capture_of_a_carrier": {"charge_before": -1, "captures": "hole", "zero_phonon_line_eV": 1.07, "relaxation_energy_eV": 0.14, "mean_phonon_energy_meV": 29, "huang_rhys_factor": null, "classical_barrier_to_nonradiative_capture_eV": null, "emission_peak_if_radiative_eV": 0.93, "emission_width_at_300_K_eV": 0.21}}, "structure": {"cell": {"a": 5.536, "c": 11.236}, "sites": [["Ga", "8d", 0.2392, 0.25, 0.125], ["Si", "4a", 0, 0, 0], ["S", "4b", 0, 0, 0.5]], "relaxed_in": "r²SCAN", "starting_structure": "a calculated one from the Alexandria database"}, "ground_state": {"method": "r²SCAN", "program": "our DFT code", "energy_above_hull_meV_per_atom": 51, "magnetic_order": "none"}, "notes_on_the_results": {"notes": ["Aligned by the mean electrostatic potential, HSE06's valence-band top lies 0.23 eV below r²SCAN's, and its conduction-band bottom 0.19 eV above r²SCAN's, whose gap is 1.70 eV with the supercell's settings. Unless it is said below, a deep level stays put while those edges move, so its depth changes by that edge's shift.", "At a charge of 0, with four unpaired electrons and 92% of the atoms' spin on one Mn, it has 2 S at 2.38 Å and 2 Si at 2.44 Å, where Ga had 2 Si at 2.38 Å and 2 S at 2.44 Å, and lies 0.4 Å off the site. At a charge of −1, with five unpaired electrons and 94% of the atoms' spin on one Mn, it has 2 S at 2.40 Å and 2 Si at 2.45 Å, where Ga had 2 Si at 2.38 Å and 2 S at 2.44 Å, and lies 0.3 Å off the site.", "These energies put the crystal 51 meV per atom above its competing phases of other formulas, so it is taken as level with them, which narrows the chemical potentials' range or fixes them.", "At a charge of −1 the defect can capture a hole from the valence-band top, which frees 1.07 eV. The atoms then move, by 2.0 amu^½ Å in mass-weighted distance, and give 0.14 eV to phonons, so the emission peaks at 0.93 eV. Of that relaxation, 0.05 eV is the correction for the cell's size, mostly for the ions' polarisation beyond it. The motion and its forces are only those within the cell. By the forces that set off that motion, the phonons' mean energy is 29 meV. That makes the band 0.15 eV wide at half its height in the cold, and 0.21 eV at 300 K. The classical barrier to capture and the Huang–Rhys factor are too sensitive to the small forces that were left on the initial structure to be given. Any error in HSE06's gap passes into these energies. Stiff modes rule the phonons' mean energy, so a Huang–Rhys factor made from it would be a lower bound. This isn't the light of a transition within Mn's own d or f shells, which wasn't calculated. In our tests in GaN, this method's emission peaks were 0.15 to 0.9 eV too low.", "These further numbers aren't settled. A state at a charge of +1 isn't counted, since a carrier is too loosely held for this method to be trusted on its energy. If it is counted, then by r²SCAN's own states, at +4, +2, +1, 0, −1, −2, −3 and −4, (+1/0) lies 0.03 eV above the valence-band top. A carrier in a wide orbital is counted from its band edge there, and moves with it from r²SCAN to HSE06. The energy of so spread a hole depends on the cell. At its one k-point, the perfect crystal's highest filled level lies 0.09 eV below the valence-band top.", "These numbers aren't settled, and are only for information. With the Fermi level at the valence-band top, the formation energy came out at 4.00 eV at a charge of +4.", "Elemental Mn is taken as antiferromagnetic, body-centred cubic δ-Mn. That came out below α-Mn, the real form at room temperature, in the collinear magnetic orders that we calculated. No growth is in equilibrium with so unstable a crystal. Its own atoms' chemical potentials are on average 0.05 eV higher than those that are used, and one element's may be many times that, which would shift the formation energies, but not the levels."]}, "run_times": {"this_property": ["Our DFT code, r²SCAN single point (8 atoms, 75 k-points): 6 s on 4 vCPUs (AMD EPYC).", "Our DFT code, HSE06 single point with band energies (8 atoms, 75 k-points, bands at 2 k-points): 42 s on 16 vCPUs (AMD EPYC).", "Our DFT code, r²SCAN single point with band energies (8 atoms, 147 k-points, bands at 4 k-points): 6 s on 4 vCPUs (Intel Xeon 6975P-C).", "Our DFT code, r²SCAN DFPT Γ-point phonons, permittivity and Born charges with their ground state (8 atoms, 5×5×5 k-mesh, 9×9×9 k-mesh for the density and further k-points of its own for the field's response): 46 s on 16 vCPUs (AMD EPYC).", "pydefect, finite-size charge corrections, 53 runs: 2 to 3 s each on 4 vCPUs, summing to 1.9 min.", "Its runs, timed or not, include those on the perfect crystal, and any on an element, but not those behind its hull of competing phases."]}}